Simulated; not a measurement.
{"formula": "Mg2Co5GaB2", "space_group": "P4/mbm", "property": "orbital make-up of the electronic states", "method": {"name": "r²SCAN, with Löwdin's projections of the states", "program": "our DFT code", "known_error": "In our tests on 61 crystals, our DFT code and VASP agreed within 0.05 eV on a centre and 1 point on a share nine times in ten, but another choice of orbitals often changes a share by 10 to 60% of itself, and typically moves a centre by 0.1 eV, or by 0.3 for an early metal's d and 0.7 for a metal's p."}, "notes": ["Our DFT code projects the states on free atoms' orbitals, made orthogonal by Löwdin's method, and our own script averages over energy, so counts and shares are approximate.", "A shell's centre is the mean energy of the middle 80% of its filled states, over all its element's atoms, and its marks are the means around their 10% and 90% points. Its count includes its share of the bonds, so a formally empty shell has one too.", "Energies are from the Fermi level, and states are counted down to −12 eV, or −17 for Ga 4s, Ga 4p and B 2p. A shell may have gaps between its marks, so its centre is a mean and needn't be a level. Weight in a distant band can pull a mark far out, and the centre too.", "Densities of states are of both spins, and are converged to about 5%, except beside narrow peaks and in dips. Those at the Fermi level are averaged over about 0.1 eV, so beside a steep edge they take in its tail.", "The rest of the states lies in shells that aren't named, such as most elements' outer s, or in no orbital, as between the atoms. Most metals' empty p shells aren't projected on, so their neighbours' counts and shares take in part of that weight.", "The remaining notes are on the crystal's structure and ground state.", "r²SCAN puts the magnetic metals Cr, Fe and Co too low in energy beside many of their compounds, so one that has been made can seem unstable, most of all where that element is among its competing phases."], "structure": {"cell": {"a": 8.737, "c": 2.762}, "sites": [["Mg", "4g", 0.1765, 0.6765, 0], ["Co", "2c", 0, 0.5, 0.5], ["Co", "8j", 0.0691, 0.2207, 0.5], ["Ga", "2a", 0, 0, 0], ["B", "4g", 0.3774, 0.8774, 0]], "relaxed_in": "r²SCAN", "starting_structure": "a calculated one from the Alexandria database"}, "values": {"filled_shells": {"Co 3d": {"electrons_per_atom": 8.0, "centre_eV": -1.66, "lower_mark_eV": -4.0, "upper_mark_eV": -0.5}, "Ga 4s": {"electrons_per_atom": 1.2, "centre_eV": -7.23, "lower_mark_eV": -9.8, "upper_mark_eV": -4.0}, "Ga 4p": {"electrons_per_atom": 2.7, "centre_eV": -3.67, "lower_mark_eV": -7.6, "upper_mark_eV": -1.3}, "B 2p": {"electrons_per_atom": 2.8, "centre_eV": -4.24, "lower_mark_eV": -6.7, "upper_mark_eV": -1.8}}, "states_at_the_fermi_level_per_eV_per_atom": 0.4, "mean_states_per_eV_per_atom_in_ranges_from_the_fermi_level": {"−1.5 to 0 eV": 1.48, "−0.3 to 0 eV": 0.51, "0 to 0.3 eV": 0.31, "0 to 1.5 eV": 0.4}, "shares_at_the_fermi_level_percent": {"Co 3d": 75, "B 2p": 8, "Ga 4p": 5, "the rest": 12}, "states_at_the_fermi_level_per_eV_per_atom_of_its_element": {"Co 3d": 0.6, "Ga 4s": 0.011, "Ga 4p": 0.18, "B 2p": 0.16}}, "ground_state": {"method": "r²SCAN", "program": "our DFT code", "energy_above_hull_meV_per_atom": 16, "magnetic_order": "none"}, "notes_on_the_results": {"notes": ["Within 1.5 eV of the Fermi level the density of states, per eV and atom and averaged over about 0.1 eV, is highest (2.40) at −0.90 eV. It stays above half of that from −1.38 to −0.38 eV. Within 1.5 eV of the Fermi level it is lowest (0.25) at +0.35 eV."]}, "run_times": {"this_property": ["Our DFT code, r²SCAN single point with density of states (20 atoms, 208 k-points, 1,536-point k-mesh for the density of states): 51 s on 16 vCPUs (AMD EPYC)."]}}